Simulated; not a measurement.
{"formula": "CsRbPtH2", "space_group": "R3m", "property": "point defect", "of": {"defect": "Pt vacancy"}, "method": {"name": "HSE06 supercell at one k-point, with the atoms held where r²SCAN+rVV10 left them after a search in PBEsol, and corrected for its size", "program": "VASP 6.6.1, with our DFT code for the band gap and the permittivities, and pydefect 0.10.1 for the correction"}, "notes": ["Charges from +2 to −2 were calculated, in a supercell of 50 atoms whose images lie 10.7 Å apart. There, at one mean-value k-point, away from Γ, VASP relaxed 15 defect structures with PBEsol, and then, with r²SCAN+rVV10, the best at each charge that the defect held. A relaxation stops, often at its first step in the second functional, once it is predicted to gain under 4 meV more in the first or 8 meV in the second, and that gain is counted. One that runs out of steps may have up to 50 meV left. The size correction (after Kumagai and Oba) uses a static permittivity of 5.5 to 5.9 by axis.", "Only the nearest neighbours are listed, so longer bonds may be left out.", "The remaining notes are on the crystal's structure and ground state.", "The gap in r²SCAN+rVV10 is typically 20 to 30% too narrow, by our tests.", "With spin–orbit coupling a gap in r²SCAN+rVV10 is usually too narrow, so it needn't be nearer the real one than the gap without."], "caution": "Some of these results are doubtful; see the notes after them.", "structure": {"cell": {"a": 5.33, "c": 17.868}, "sites": [["Cs", "3a", 0, 0, 0], ["Rb", "3a", 0, 0, 0.4905], ["Pt", "3a", 0, 0, 0.7427], ["H", "3a", 0, 0, 0.6494], ["H", "3a", 0, 0, 0.8348]], "relaxed_in": "r²SCAN+rVV10", "starting_structure": "a calculated one from the Open Quantum Materials Database"}, "values": {"host_band_gap_eV": 3.23, "stable_charges": [2, 1, 0], "transition_levels": [{"charges": "+2/+1", "above_valence_band_eV": 1.3, "below_conduction_band_eV": 1.93}, {"charges": "+1/0", "above_valence_band_eV": 1.39, "below_conduction_band_eV": 1.84}]}, "ground_state": {"method": "r²SCAN+rVV10", "program": "our DFT code", "energy_above_hull_meV_per_atom": 24, "magnetic_order": "none"}, "notes_on_the_results": {"notes": ["VASP then ran HSE06 on three of the defect's structures and on the perfect cell, with the atoms held. Those are the states that were stable in r²SCAN or might become so, and the hybrid hasn't tested any other charge. The valence-band top is the perfect cell's highest level, moved by r²SCAN's step from its k-point to the true top, and the gap of 3.2 eV is HSE06's by our DFT code. These values leave out spin–orbit coupling, which narrows the ground state's gap by 0.45 eV.", "As the Fermi level rises through the gap, the defect's charge goes from +2 to +1, then 0. (+2/+1) lies 1.30 eV above the valence-band top and 1.93 eV below the conduction-band bottom. (+1/0) lies 1.39 eV above the valence-band top and 1.84 eV below the conduction-band bottom. No negative state was found to be stable in the gap.", "Counting from the valence-band top, the study from r²SCAN+rVV10's energies, in the same gap, has (+2/+1) at 1.06 eV; (+1/0) at 1.36 eV.", "At a charge of 0, its 2 nearest H (at first 1.66 Å away) move by up to 0.3 Å outwards and 0.1 Å inwards. At a charge of +1, with one unpaired electron and 67% of the atoms' spin on four Rb and one H, one H atom nearby moves 2.5 Å, into the empty site, and then has 1 H at 0.80 Å. At a charge of +2, one H atom nearby moves 1.5 Å, into the empty site, and then has 1 H at 0.75 Å, while one other H atom moves 1.0 Å towards the site.", "The charge +1 is stable by only 0.04 eV, which is within this method's error, so it may not be stable at all. In such a compound of Pt, HSE06's gap may be too wide as well as too narrow, and the levels' depths err with it."], "on_the_method": {"known_error": "This sort of defect wasn't checked systematically, but donors' levels deeper than 0.1 eV were 0.3 eV from measured ones on average, and anion vacancies' 0.5 eV."}}, "run_times": {"this_property": ["Our DFT code, r²SCAN single point, 2 runs (5 atoms): 4 s (108 k-points) and 7 s (245 k-points) on 4 vCPUs (AMD EPYC).", "Our DFT code, r²SCAN single point with band energies, 4 runs (5 atoms): from 4 s (196 k-points, bands at 4 k-points) to 8 s (108 k-points, bands at 38 k-points) on 4 vCPUs (AMD EPYC), summing to 27 s.", "Our DFT code, HSE06 single point with band energies, 2 runs (5 atoms, 108 k-points): 18 s (bands at 1 k-point) and 50 s (bands at 2 k-points) on 16 vCPUs.", "Our DFT code, r²SCAN DFPT Γ-point phonons, permittivity and Born charges with their ground state (5 atoms, 100 k-points, further k-points of its own for the field's response): 19 s on 4 vCPUs (AMD EPYC).", "pydefect, finite-size charge corrections, 15 runs: 2 to 5 s each on 4 vCPUs (AMD EPYC), summing to 41 s.", "Its runs, timed or not, include those on the perfect crystal, and the semilocal search for the defect's structures."]}}